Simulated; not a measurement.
{"formula": "GeO", "space_group": "Imm2", "property": "band gap", "method": {"name": "HSE06, without phonons or spin–orbit coupling, but for the values that name the coupling", "program": "dft", "known_error": "In our tests on 31 oxides and halides of Zn, Cd, Ga, In, Ge, Sn or Sb, HSE06's gap was nearly always narrower than the measured one, by 0.55 eV on average."}, "notes": ["HSE06's band edges were sought on its k-mesh, at points where the ground state's bands lie at or near their edges, and where its own levels pointed to a narrower gap. So a place that symmetry doesn't fix is usually taken from those bands, and is only rough.", "Coordinates of k are in the reciprocal axes of the conventional cell."], "caution": "The crystal's structure or ground state is in some doubt; see the notes after the results.", "values": {"band_gap_eV": 3.19, "gap_type": "indirect", "valence_top_at": "near k = (0.28, 0, 0)", "conduction_bottom_at": "near k = (0.47, 0.04, 0.01)", "least_direct_gap_eV": 3.34, "least_direct_gap_at": "near k = (0.44, 0, 0)", "band_gap_with_spin_orbit_eV": 3.16}, "structure": {"cell": {"a": 2.956, "b": 12.973, "c": 4.137}, "sites": [["Ge", "4d", 0, 0.1606, 0], ["O", "4d", 0, 0.2887, 0.244]], "relaxed_in": "r²SCAN+rVV10", "starting_structure": "a calculated one from the Alexandria database"}, "ground_state": {"method": "r²SCAN+rVV10", "program": "dft", "energy_above_hull_meV_per_atom": 265, "band_gap_eV": 2.59, "magnetic_order": "none"}, "notes_on_the_results": {"notes": ["The gap with spin–orbit coupling is HSE06's, less the 0.03 eV that the coupling takes from the gap in r²SCAN on this structure.", "The remaining notes are on the crystal's structure and ground state.", "Another structure of this formula, one built by analogy with a form of PbO, in space group Pca2_1, lies 95 meV per atom below the crystal."]}, "run_times": {"this_property": ["HSE06 single point with band energies (4 atoms, 120 k-points, bands at 5 k-points): 9 s on 16 vCPUs (AMD EPYC).", "r²SCAN single point, 2 runs (4 atoms): 5 s (120 k-points) and 9 s (560 k-points) on 4 vCPUs (AMD EPYC).", "r²SCAN single point with band energies, 3 runs (4 atoms, 120 k-points): from 4 s (bands at 15 k-points) to 11 s (bands at 143 k-points) on 4 vCPUs (AMD EPYC), summing to 20 s.", "r²SCAN+SOC single point with band energies (4 atoms, 120 k-points, with a search for the band edges over many further k-points): 17 s on 4 vCPUs (AMD EPYC).", "Together these used 5.8 vCPU-minutes.", "Of these, the runs added for a study of the band edges with spin–orbit coupling (methods run: r²SCAN, r²SCAN+SOC) used 3.4 vCPU-minutes.", "A calculation may also rest on runs that weren't added for it."]}}